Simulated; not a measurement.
{"reaction": "[Sb(OEt)3]2 → 2 Sb(OEt)3", "what": "Splitting the dimer of triethoxoantimony, in the gas", "ligands": {"OEt": "ethoxo"}, "about": "Each species is calculated as one uncharged molecule in vacuum, in its lowest form found, whatever its form in a real solid, liquid or vapour. Molecules are chosen to fill series, and some have never been made.", "series": ["Splitting the dimer of M(OEt)3, in the gas", "Splitting the dimer of SbZ3, in the gas"], "method": {"program": "The DFT code, in Gaussian basis sets, with all electrons and scalar relativity (X2C).", "structures": "Shapes, conformers and spins were searched with the learned potential OrbMol-v2. The lowest few of each spin were then relaxed in PBE0-D3(BJ), which also gave the harmonic vibrations. That used x2c-TZVPPall on C and H, and the energies' basis on other atoms.", "energies": "Single points on those structures, each with a search for lower electronic states, in x2c-TZVPPall (quadruple zeta from K on) with added diffuse functions, and with no counterpoise correction. Open shells are unrestricted, and so is a singlet where that lowers it. Each species has the spin that is lowest in ωB97M-V, which is the main method. ωB97M(2) is a double hybrid.", "thermal_terms": "An ideal gas at 1 bar, of rigid rotors with PBE0-D3(BJ)'s unscaled harmonic vibrations. The entropy of modes under about 100 cm⁻¹ is damped by Grimme's formula. Only one conformer counts, so entropies and free energies of floppy molecules are rough. All the methods share these terms, and the spin–orbit shift.", "charges_and_bond_orders": "Intrinsic charges and spin populations come from the DFT code's own form of intrinsic atomic orbitals, and bond orders are Wiberg–Mayer indices in similar orbitals.", "spin_orbit_coupling": "Its shift is that of self-consistent two-component PBE0, in a triple-zeta basis with spin–orbit core potentials on heavy atoms. A light degenerate radical has its first-order lowering instead, and a free F, Cl or Br atom has its hydride's shift plus that lowering (an atom's from the DFT code's built-in PBE atom)."}, "check_against_measurements": "This reaction counts as unchecked, as the check had too few cases like it. On 20 measured enthalpies of splitting dimers (halides of Li, Na, K, Al, Ga, In, Sn and Fe, and Al2Me6), ωB97M-V is off by a mean of 5 kJ/mol (3.1%), and passes the marks that were set beforehand.", "check_of_the_search": "Of 139 random reactions that were searched again, with 2.5 times the effort and other random starts, 0 of 263 species and 2 of 32 saddles came out over 4 kJ/mol lower. The largest fall in a barrier was 41 kJ/mol (13%). The reaction enthalpies moved by a mean of 0.1 kJ/mol (0.04%). That leaves out 1 whose repeat hadn't ended.", "products_less_reactants": {"enthalpy_at_298_K_kJ_per_mol": {"ωB97M-V": 66.9, "PBE0-D3(BJ)": 62.2, "r²SCAN-D4": 60.7, "ωB97M(2)": 63.1}, "agreement": "The 4 values agree on its sign. They span 6 kJ/mol, or 9% of ωB97M-V's.", "its_parts_kJ_per_mol": {"ωB97M-V electronic energy": 73.2, "spin–orbit shift": -0.3, "PBE0-D3(BJ) zero-point energy": -6.5, "heating to 298 K": 0.5}, "PBE0-D3(BJ)_entropy_at_298_K_J_per_mol_K": 240, "ωB97M-V_Gibbs_energy_at_1_bar_kJ_per_mol": {"298 K": -5, "500 K": -54, "700 K": -102}, "D3(BJ)_dispersion's_part_of_PBE0's_value_kJ_per_mol": 42.0}, "ceilings_on_the_rate": {"method": "A rough ceiling, as no path was searched: the equilibrium constant, times the rate at which the two products would rejoin if every collision of hard spheres 5 Å across did so, and at most kT/h. A barrier to rejoining, a change of spin or the need to line up makes the real rate lower, perhaps by powers of ten. It's the forward rate alone, in the high-pressure limit, so a small molecule at a reactor's pressure can be far slower, and a surface far faster. The rates aren't checked against measurements, and an error of 10 kJ/mol changes one 8-fold at 300 °C. The methods share their entropies, whose error can be tenfold too, and isn't in the spread.", "200 °C": "In every method it's at the cap that kT/h sets, 10^13.0 per s, so the energies don't limit it.", "300 °C": "In every method it's at the cap that kT/h sets, 10^13.1 per s, so the energies don't limit it.", "400 °C": "In every method it's at the cap that kT/h sets, 10^13.1 per s, so the energies don't limit it."}, "species": [{"species": "[Sb(OEt)3]2", "name": "triethoxoantimony dimer", "formula": "C12H30O6Sb2", "spin": "singlet", "starts_relaxed": {"by the learned potential": 92, "by DFT, until clearly higher": 4}, "in_PBE0-D3(BJ)": {"bonds_to_the_centre": [{"ligand": "OEt", "count": 2, "binds": "bridging", "distances_Å": {"Sb–O": [1.993, 2.49]}, "sum_of_those_bonds'_orders": 0.83, "ligand's_intrinsic_charge_e": -0.44}, {"ligand": "OEt", "count": 2, "distances_Å": {"Sb–O": 1.947}, "bond_order": 0.75, "relaxed_force_constant_N_per_m": 300, "ligand's_intrinsic_charge_e": -0.48}, {"ligand": "OEt", "count": 2, "distances_Å": {"Sb–O": 1.989}, "bond_order": 0.67, "relaxed_force_constant_N_per_m": 258, "ligand's_intrinsic_charge_e": -0.52}], "angles_degrees": {"O–Sb–O": [67, 85, 87, 96, 99, 154]}, "distance_between_the_centres_Å": 3.737, "bond_order_between_the_centres": 0.0, "centre's_charge_e": {"intrinsic": 1.44, "Bader": 1.95}, "dipole_moment_D": 1.24, "highest_filled_level_eV": -7.02, "orbital_gap_eV": 6.47, "zero_point_energy_kJ_per_mol": 1111.7, "entropy_at_298_K_J_per_mol_K": 790, "strongest_harmonic_infrared_bands_[cm⁻¹,km/mol]": [[512, 398], [1092, 380], [1124, 275], [1131, 308], [3125, 221]], "atoms_Å": "Sb 0.000 0.000 0.000; C -1.166 2.430 -2.771; C -0.599 1.032 -2.828; O -0.994 0.248 -1.710; H -0.942 2.960 -3.700; H -2.249 2.401 -2.638; H -0.725 2.986 -1.944; H -0.968 0.507 -3.717; H 0.490 1.066 -2.888; C -2.164 3.032 2.048; C -1.554 2.384 0.829; O -1.123 1.078 1.169; H -2.522 4.034 1.804; H -3.007 2.445 2.416; H -1.429 3.113 2.851; H -2.285 2.328 0.016; H -0.709 2.980 0.468; C 2.129 2.862 1.181; C 2.343 1.740 0.187; O 1.186 1.488 -0.577; H 1.821 3.772 0.664; H 1.350 2.599 1.901; H 3.049 3.073 1.732; H 2.676 0.836 0.724; H 3.152 2.000 -0.504; Sb -3.108 -1.066 -1.781; C -3.008 -2.013 1.964; C -2.213 -2.504 0.778; O -1.993 -1.478 -0.181; H -3.051 -2.791 2.729; H -2.547 -1.124 2.395; H -4.027 -1.771 1.664; H -1.221 -2.843 1.098; H -2.717 -3.347 0.304; C -5.325 1.985 0.180; C -4.540 0.697 0.125; O -3.948 0.576 -1.157; H -5.775 2.112 1.167; H -4.678 2.841 -0.015; H -6.122 1.984 -0.566; H -3.759 0.690 0.891; H -5.198 -0.155 0.322; C -6.797 -1.776 -1.513; C -5.585 -2.621 -1.844; O -4.480 -2.295 -1.033; H -7.062 -1.890 -0.460; H -6.595 -0.719 -1.702; H -7.656 -2.075 -2.119; H -5.346 -2.511 -2.915; H -5.815 -3.682 -1.690"}}, {"species": "Sb(OEt)3", "name": "triethoxoantimony", "formula": "C6H15O3Sb", "spin": "singlet", "starts_relaxed": {"by the learned potential": 48, "by DFT, until clearly higher": 3}, "in_PBE0-D3(BJ)": {"bonds_to_the_centre": [{"ligand": "OEt", "count": 1, "distances_Å": {"Sb–O": 1.95}, "bond_order": 0.75, "relaxed_force_constant_N_per_m": 307, "ligand's_intrinsic_charge_e": -0.49}, {"ligand": "OEt", "count": 1, "distances_Å": {"Sb–O": 1.936}, "bond_order": 0.78, "relaxed_force_constant_N_per_m": 326, "ligand's_intrinsic_charge_e": -0.47}, {"ligand": "OEt", "count": 1, "distances_Å": {"Sb–O": 1.96}, "bond_order": 0.72, "relaxed_force_constant_N_per_m": 300, "ligand's_intrinsic_charge_e": -0.49}], "angles_degrees": {"O–Sb–O": [93, 96, 101]}, "centre's_charge_e": {"intrinsic": 1.45, "Bader": 1.91}, "dipole_moment_D": 1.33, "highest_filled_level_eV": -7.47, "orbital_gap_eV": 6.8, "zero_point_energy_kJ_per_mol": 552.6, "entropy_at_298_K_J_per_mol_K": 515, "strongest_harmonic_infrared_bands_[cm⁻¹,km/mol]": [[613, 88], [932, 81], [1091, 306], [1127, 78], [1136, 145]], "atoms_Å": "Sb 0.000 0.000 0.000; C -0.386 -4.102 -1.075; C -0.678 -2.628 -1.218; O -0.157 -1.942 -0.096; H 0.690 -4.277 -1.029; H -0.835 -4.493 -0.160; H -0.792 -4.656 -1.924; H -0.234 -2.245 -2.145; H -1.760 -2.461 -1.285; C -1.967 1.891 -2.707; C -2.095 0.525 -2.075; O -1.714 0.558 -0.707; H -2.329 1.869 -3.737; H -0.922 2.206 -2.717; H -2.550 2.627 -2.151; H -3.135 0.184 -2.102; H -1.493 -0.196 -2.635; C 2.375 -0.399 -3.487; C 2.122 -0.428 -1.999; O 0.892 0.218 -1.732; H 2.407 0.630 -3.849; H 1.580 -0.924 -4.020; H 3.327 -0.880 -3.724; H 2.102 -1.466 -1.643; H 2.940 0.080 -1.471"}}], "notes_on_the_results": {"remarks": ["The dimer is bridged by 2 OEt."]}, "run_times": ["search over shapes, conformers and spins, with the learned potential OrbMol-v2, 2 runs (25 to 50 atoms): 200 to 2,056 s each on 4 vCPUs (AMD EPYC, Intel Xeon).", "PBE0-D3(BJ) relaxations and vibrations, in the DFT code (50 atoms): 877 s on 32 vCPUs (Intel Xeon).", "single points in four functionals, with PBE0's charges and bond orders, in the DFT code (50 atoms): 322 s on 32 vCPUs (AMD EPYC).", "PBE0-D3(BJ) relaxations and vibrations, in the DFT code (25 atoms): 173 s on 16 vCPUs (AMD EPYC).", "single points in four functionals, with PBE0's charges and bond orders, in the DFT code (25 atoms): 76 s on 16 vCPUs (AMD EPYC).", "PBE0 single points without and with spin–orbit coupling, in the DFT code (50 atoms): 42 s on 16 vCPUs (AMD EPYC).", "PBE0 single points without and with spin–orbit coupling, in the DFT code (25 atoms): 13 s on 8 vCPUs (AMD EPYC)."]}